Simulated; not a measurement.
{"formula": "CuGaGeS4", "space_group": "I-4", "property": "band gap", "method": {"name": "HSE06, without phonons or spin–orbit coupling, but for the values that name the coupling", "program": "dft", "known_error": "In our tests on 80 compounds of Cu or Ag, HSE06 missed the measured gap by 0.35 eV on average, and was usually too narrow."}, "values": {"band_gap_eV": 2.76, "gap_type": "direct", "valence_top_at": "Γ", "conduction_bottom_at": "Γ", "least_direct_gap_eV": 2.76, "band_gap_with_spin_orbit_eV": 2.75}, "structure": {"cell": {"a": 5.246, "c": 10.254}, "sites": [["Cu", "2a", 0, 0, 0], ["Ga", "2c", 0, 0.5, 0.25], ["Ge", "2b", 0, 0, 0.5], ["S", "8g", 0.2367, 0.2533, 0.6278]], "relaxed_in": "r²SCAN", "starting_structure": "a calculated one, made by putting other elements into a structure from the Materials Project or the Crystallography Open Database and relaxing it with the learned potential PET-OMat"}, "ground_state": {"method": "r²SCAN", "program": "dft", "energy_above_hull_meV_per_atom": 2, "band_gap_eV": 1.92, "magnetic_order": "none"}, "notes_on_the_results": {"notes": ["The gap with spin–orbit coupling is HSE06's, less the 0.01 eV that the coupling takes from the gap in r²SCAN on this structure."]}, "run_times": {"this_property": ["HSE06 single point with band energies (7 atoms, 75 k-points, bands at 6 k-points): 57 s on 16 vCPUs (Intel Xeon).", "r²SCAN+SOC single point with band energies (7 atoms, 75 k-points, with a search for the band edges over many further k-points): 21 s on 16 vCPUs (AMD EPYC).", "Together these used 21 vCPU-minutes.", "Of these, the runs added for a study of the band edges with spin–orbit coupling (methods run: r²SCAN+SOC) used 5.6 vCPU-minutes.", "A calculation may also rest on runs that weren't added for it."]}}